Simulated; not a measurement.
{"formula": "MgSiP2", "space_group": "I-42d", "property": "point defect", "of": {"defect": "As on Si's site"}, "method": {"name": "DD-RSH-CAM supercell at one k-point, with the atoms held where r²SCAN left them after a search in PBEsol, and corrected for its size", "program": "VASP 6.6.1, with our DFT code for the band gap and the permittivities, and pydefect 0.10.1 for the correction", "known_error": "Seventeen donors' levels were 0.19 eV from measured ones on average, but the six deeper than 0.1 eV were 0.4 off and the worst 1.7."}, "notes": ["Charges from +1 to −1 were calculated, in a supercell of 48 atoms whose images lie 10.4 Å apart. There, at one mean-value k-point, away from Γ, VASP relaxed nine defect structures with PBEsol, and then, with r²SCAN, the best at each charge that the defect held. A relaxation stops, often at its first step in the second functional, once it is predicted to gain under 4 meV more in the first or 8 meV in the second, and that gain is counted. One that runs out of steps may have up to 50 meV left. The size correction (after Kumagai and Oba) uses a static permittivity of 10.0 to 10.4 by axis.", "Only the nearest neighbours are listed, so longer bonds may be left out.", "The remaining notes are on the crystal's structure and ground state.", "The gap in r²SCAN is typically 20 to 30% too narrow, by our tests."], "values": {"host_band_gap_eV": 2.18, "stable_charges": [1, 0], "transition_levels": [{"charges": "+1/0", "above_valence_band_eV": 1.89, "below_conduction_band_eV": 0.29}]}, "structure": {"cell": {"a": 5.722, "c": 10.192}, "sites": [["Mg", "4a", 0, 0, 0], ["Si", "4b", 0, 0, 0.5], ["P", "8d", 0.2927, 0.25, 0.125]], "relaxed_in": "r²SCAN", "starting_structure": "a calculated one from the Open Quantum Materials Database"}, "ground_state": {"method": "r²SCAN", "program": "our DFT code", "energy_above_hull_meV_per_atom": 0, "magnetic_order": "none"}, "notes_on_the_results": {"notes": ["VASP then ran DD-RSH-CAM on three of the defect's structures and on the perfect cell, with the atoms held. Those are the states that were stable in r²SCAN or might become so, and the hybrid hasn't tested any other charge. The valence-band top is the perfect cell's highest level, moved by r²SCAN's step from its k-point to the true top, and the gap of 2.2 eV is DD-RSH-CAM's by our DFT code. DD-RSH-CAM's share of exact exchange falls from 100% at short range to 13% at long range, which is the inverse of the crystal's electronic permittivity, and is half way between at 0.4 Å.", "As the Fermi level rises through the gap, the defect's charge goes from +1 to 0. (+1/0) lies 1.89 eV above the valence-band top and 0.29 eV below the conduction-band bottom. No negative state was found to be stable in the gap (though the crossing (0/−1) lies only 0.03 eV inside the conduction band).", "Counting from the valence-band top, the study from r²SCAN's energies, in HSE06's gap of 2.0 eV, has (+1/0) at 1.65 eV. That puts (+1/0) 0.35 eV below HSE06's conduction-band bottom.", "At a charge of +1, it has 4 P at 2.33 Å, where Si had 4 P at 2.25 Å. At a charge of 0, with one unpaired electron and 80% of the atoms' spin on one As and four P, it has 4 P at 2.39 Å, where Si had 4 P at 2.25 Å."]}, "run_times": {"this_property": ["Our DFT code, r²SCAN DFPT permittivity and Born charges with their ground state (8 atoms, 5×5×5 k-mesh, 5×5×5 k-mesh for the density and further k-points of its own for the field's response): 10 s on 16 vCPUs (AMD EPYC).", "Our DFT code, RPA@r²SCAN dielectric matrix at one q-point with its ground state (8 atoms, 4 k-points, 696 empty bands, 150 eV screening cutoff): 8 s on 16 vCPUs (AMD EPYC).", "Our DFT code, DD-RSH-CAM single point (8 atoms, 75 k-points): 20 s on 16 vCPUs (AMD EPYC).", "Our DFT code, DD-RSH-CAM's screened stand-in single point with band energies (8 atoms, 75 k-points, bands at 4 k-points): 37 s on 16 vCPUs (AMD EPYC).", "Our DFT code, r²SCAN single point (8 atoms, 75 k-points): 5 s on 4 vCPUs (AMD EPYC).", "Our DFT code, HSE06 single point with band energies (8 atoms, 75 k-points, bands at 4 k-points): 31 s on 16 vCPUs (AMD EPYC).", "Our DFT code, r²SCAN single point with band energies (8 atoms, 5×5×5 k-mesh, bands at 4 k-points): 7 s on 4 vCPUs (AMD EPYC).", "Our DFT code, r²SCAN DFPT Γ-point phonons, permittivity and Born charges with their ground state (8 atoms, 5×5×5 k-mesh, 5×5×5 k-mesh for the density and further k-points of its own for the field's response): 1.8 min on 4 vCPUs (Intel Xeon).", "pydefect, finite-size charge corrections, 14 runs: 2 to 3 s each on 4 vCPUs, summing to 30 s.", "Its runs, timed or not, include those on the perfect crystal, and the semilocal search for the defect's structures."]}}